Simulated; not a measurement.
{"formula": "LiTl2PS4", "space_group": "Fddd", "property": "band gap", "method": {"name": "HSE06, without phonons or spin–orbit coupling, but for the values that name the coupling", "program": "dft", "known_error": "In our tests on 150 semiconductors to which it gave 1 to 4 eV, HSE06 missed the measured gap by 0.3 eV on average, and was up to about 1 eV too narrow in ionic ones."}, "notes": ["HSE06's band edges were sought on its k-mesh, at points where the ground state's bands lie at or near their edges, and where its own levels pointed to a narrower gap. So a place that symmetry doesn't fix is usually taken from those bands, and is only rough.", "The change that spin–orbit coupling makes to the gap is from HSE06 made self-consistent with it.", "In our tests on 16 gaps under 4 eV, HSE06 with the coupling was 0.2 eV narrower than measured on average, and it can be 1 eV narrower in an ionic crystal.", "Coordinates of k are in the reciprocal axes of the conventional cell."], "structure": {"origin_choice": 2, "cell": {"a": 5.787, "b": 12.035, "c": 22.914}, "sites": [["Li", "8a", 0.125, 0.125, 0.125], ["Tl", "16g", 0.125, 0.125, 0.3098], ["P", "8b", 0.125, 0.125, 0.625], ["S", "32h", 0.0815, 0.2756, 0.8245]], "relaxed_in": "r²SCAN+rVV10", "starting_structure": "a calculated one from the Alexandria database"}, "values": {"band_gap_eV": 2.74, "gap_type": "indirect", "valence_top_at": "Γ", "conduction_bottom_at": "near k = (0, 0.5, 0)", "least_direct_gap_eV": 2.79, "least_direct_gap_at": "near k = (0, 0.5, 0)", "band_gap_with_spin_orbit_eV": 2.6, "least_direct_gap_with_spin_orbit_eV": 2.65}, "ground_state": {"method": "r²SCAN+rVV10", "program": "dft", "energy_above_hull_meV_per_atom": 57, "band_gap_eV": 2.15, "band_gap_with_spin_orbit_eV": 2.01, "magnetic_order": "none"}, "notes_on_the_results": {"notes": ["At their nearest, the two edges' k-points lie 0.26 Å⁻¹ apart."]}, "run_times": {"this_property": ["HSE06 single point with band energies, 2 runs (16 atoms): 24 s (12 k-points, bands at 3 k-points) and 25 s (30 k-points, bands at 6 k-points) on 16 vCPUs (Intel Xeon).", "HSE06+SOC single point with band energies (16 atoms, 12 k-points, bands at 3 k-points): 2.6 min on 16 vCPUs (Intel Xeon).", "Together these used 54 vCPU-minutes."]}}